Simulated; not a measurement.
{"formula": "YMg6Ti", "space_group": "P4/mmm", "property": "plasma frequency and Fermi velocity", "method": {"name": "r²SCAN", "program": "The DFT code and BoltzTraP2 26.3.1", "known_error": "In our tests on 28 metals, its plasma frequencies missed the measured ones by 13% in the median and were mostly too high, most of all in the magnets Fe and FeSn, at 1.7 and 2.6 times the measured."}, "notes": ["BoltzTraP2 interpolated the bands from 384 irreducible k-points. The sums over the Fermi surface are at 300 K, without spin–orbit coupling. The plasma frequency is Drude's, unscreened. All electrons are taken to have one mean free path λ, which isn't calculated. Correlations that make electrons heavier are left out.", "These are the figures of the magnetic order that is given, and can change much with that order.", "The remaining notes are on the crystal's structure and ground state.", "r²SCAN can give a metal moments that are too large, or that the real one lacks, and can choose the wrong order."], "structure": {"cell": {"a": 6.486, "c": 4.365}, "sites": [["Y", "1a", 0, 0, 0], ["Mg", "2f", 0, 0.5, 0], ["Mg", "4k", 0.2613, 0.2613, 0.5], ["Ti", "1c", 0.5, 0.5, 0]], "relaxed_in": "r²SCAN", "starting_structure": "a calculated one from the Alexandria database"}, "values": {"plasma_frequency_eV": 2.91, "rms_fermi_velocity_1e5_m_per_s": 5.04, "resistivity_times_mean_free_path_1e-16_ohm_m2": 32.2, "lowest_plasma_frequency_eV": 2.65, "highest_plasma_frequency_eV": 3.03, "resistivity_times_mean_free_path_along_best_axis_1e-16_ohm_m2": 30.2, "resistivity_times_mean_free_path_along_worst_axis_1e-16_ohm_m2": 37.0}, "ground_state": {"method": "r²SCAN", "program": "dft", "energy_above_hull_meV_per_atom": 52, "magnetic_order": "antiferromagnetic"}, "notes_on_the_results": {"notes": ["The plasma frequency is 3.03 eV in the ab plane and 2.65 along c, with a root mean square of 2.91. On their own k-mesh, these sums have 0.29 states per eV and atom at the Fermi level.", "The resistivity times λ is 30.2 × 10⁻¹⁶ Ω m² in the ab plane and 37.0 along c, with a harmonic mean of 32.2."]}, "run_times": {"this_property": ["r²SCAN single point with band energies, 7 runs (16 atoms, 256 k-points, spin-polarised): from 14 s (bands at 70 k-points) to 79 s (bands at 320 k-points) on 16 vCPUs, summing to 5.7 min.", "BoltzTraP2, band interpolation and Boltzmann transport, 4 runs (16 atoms, 12 bands): from 3 s (30 irreducible k-points) to 7 s (384 irreducible k-points) on 4 vCPUs (Intel Xeon), summing to 19 s.", "Together these used 92 vCPU-minutes."]}}